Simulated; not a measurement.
{"formula": "SrPdIn4", "space_group": "Cmcm", "property": "Raman spectrum", "method": {"name": "harmonic modes at Γ, from force constants by perturbation theory in r²SCAN", "program": "The DFT code, with our own scripts for the modes and their symmetries", "known_error": "In our tests on 8 metals, half of 23 measured Raman lines were met within 2.1%, but three were 13 to 15% off."}, "notes": ["The lines' areas aren't calculated.", "The k-points can move a metal's low modes far: in our tests a denser mesh raised one by half in one metal, and made a large imaginary one real in another."], "caution": "Some of these results are doubtful; see the notes after them.", "values": {"lines_allowed_by_symmetry": 15, "strongest_line_cm-1": null, "strongest_line_percent_of_area": null, "strongest_line_efficiency_1e-9_per_cm_per_sr": null, "total_efficiency_1e-9_per_cm_per_sr": null, "lines": [{"frequency_cm-1": 60, "symmetry": "B3g", "kinetic_energy_and_motion": "In 78%, Sr 20%"}, {"frequency_cm-1": 61, "symmetry": "B1g", "kinetic_energy_and_motion": "In 62%, Pd 27%"}, {"frequency_cm-1": 73, "symmetry": "Ag", "kinetic_energy_and_motion": "In 44%, Pd 35%, Sr 21%"}, {"frequency_cm-1": 80, "symmetry": "B3g", "kinetic_energy_and_motion": "In 78%, Sr 17%"}, {"frequency_cm-1": 80, "symmetry": "B1g", "kinetic_energy_and_motion": "In 86%"}, {"frequency_cm-1": 84, "symmetry": "B3g", "kinetic_energy_and_motion": "In 70%, Pd 22%"}, {"frequency_cm-1": 100, "symmetry": "Ag", "kinetic_energy_and_motion": "In 78%"}, {"frequency_cm-1": 106, "symmetry": "B1g", "kinetic_energy_and_motion": "Sr 75%, Pd 25%"}, {"frequency_cm-1": 114, "symmetry": "B2g", "kinetic_energy_and_motion": "In 100%"}, {"frequency_cm-1": 120, "symmetry": "B3g", "kinetic_energy_and_motion": "Sr 55%, In 42%"}, {"frequency_cm-1": 121, "symmetry": "Ag", "kinetic_energy_and_motion": "In 45%, Sr 41%"}, {"frequency_cm-1": 148, "symmetry": "Ag", "kinetic_energy_and_motion": "In 73%, Sr 26%"}, {"frequency_cm-1": 150, "symmetry": "B3g", "kinetic_energy_and_motion": "Pd 68%, In 32%"}, {"frequency_cm-1": 157, "symmetry": "B1g", "kinetic_energy_and_motion": "In 52%, Pd 36%"}, {"frequency_cm-1": 179, "symmetry": "Ag", "kinetic_energy_and_motion": "In 60%, Pd 40%"}], "optical_modes_by_where_symmetry_allows_them": {"Raman": "5Ag + 4B1g + B2g + 5B3g", "infrared": "6B1u + 6B2u + 4B3u", "neither Raman nor infrared": "2Au"}}, "structure": {"cell": {"a": 4.583, "b": 17.196, "c": 7.516}, "sites": [["Sr", "4c", 0, 0.3766, 0.25], ["Pd", "4c", 0, 0.7251, 0.25], ["In", "4a", 0, 0, 0], ["In", "4c", 0, 0.5697, 0.25], ["In", "8f", 0, 0.1851, 0.0511]], "relaxed_in": "r²SCAN", "starting_structure": "a calculated one from the Materials Project"}, "ground_state": {"method": "r²SCAN", "program": "dft", "energy_above_hull_meV_per_atom": 2, "magnetic_order": "none"}, "notes_on_the_results": {"notes": ["In r²SCAN the crystal has no gap, so any laser would be in resonance.", "A separate calculation of its harmonic spectrum, by frozen waves, found no imaginary mode at its own wavevectors."]}, "run_times": {"this_property": ["r²SCAN DFPT Γ-point phonons with their ground state (12 atoms, 360 k-points): 40 min on 16 vCPUs (AMD EPYC)."]}}